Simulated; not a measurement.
{"fragment": "CpH", "formula": "C5H6", "abbreviations": {"CpH": "cyclopentadiene, C5H6"}, "face": "hexagonal MoSi₂(10-11)", "about": "Part of a network of reactions for the thermal atomic layer deposition of MoSi2 on itself. The slab was cut from the crystal at rev-vdW-DF2's lattice (a = 4.612, c = 6.600 Å), and is 6.8 Å thick, with its lowest 45% of atoms held and Si outermost. In rev-vdW-DF2 it had the lowest surface energy, by only 0.7%, of 24 endings of 6 low-index faces that aren't polar, each in its smallest cell, at chemical potentials midway between those of the film's equilibria with its two neighbouring solids. In rev-vdW-DF2's tests of this slab with Cl, CO and an adatom, a finer k-mesh than the energies' moved an energy of adsorption by up to 0.02 eV (1.5%), a wider cell (where the site was the same) by 0.02 eV (1.3%), and more held layers by 0.03 eV (2.0%), where the percentages are of those energies' mean size. The solid MoSi2 of a cycle's reactions is the usual form, against which this one's static energy is +0.028 eV an atom in rev-vdW-DF2. The film is taken to be this form of the crystal, though it may grow in another, or be amorphous.", "method": "Plane-wave PAW DFT. rev-vdW-DF2 made the structures and vibrations, from starts that learned potentials proposed, and r²SCAN+rVV10, optB88-vdW and RPBE are single points on those structures. optB88-vdW is close kin to rev-vdW-DF2, so their agreement shows little, and RPBE has no dispersion, so it binds large fragments too weakly. A star marks what is adsorbed. Each fragment is alone in its cell on a clean face, where a film that grows is crowded and rough. Energies are electronic, with no zero-point energy unless they say so. The slab is Mo18Si42, with its lowest 27 atoms held, in a cell of 1.07 nm² by 22.5 Å, with a dipole correction. Its k-mesh is 2×2 shifted for structures and 3×3 for energies, which are extrapolated from a Gaussian smearing of 0.2 eV. Each energy had a search for lower electronic states. rev-vdW-DF2's also tested for a magnet, and the other methods have spin only where it found one. Free molecules and solids were relaxed in rev-vdW-DF2 too, in cells and meshes of their own, and each method has one cutoff for them and the slab. Atoms count as bonded within 1.22 times the sum of their covalent radii plus 0.1 Å, and hollows of different stacking aren't told apart. Wavenumbers are with the slab held still, so by the reduced mass the stretch of a bond to one of its atoms is too low, by up to about half where that atom is much the lighter.", "search": "The learned potential PET-MAD relaxed 112 starts, which were made by docking it at random sites. It then tried 96 changes to the lowest. Another learned potential relaxed 144 more starts. DFT relaxed 5 of the proposed structures.", "known_errors": ["Against 9 binding energies of H, O and small molecules on Ru, Rh and Ir, derived from measurements, the mean absolute error was 0.33 eV (29% of the mean size) in rev-vdW-DF2, 0.49 (43%) in r²SCAN+rVV10, 0.33 (29%) in optB88-vdW and 0.29 (25%) in RPBE. In rev-vdW-DF2, all of them were too strong. RPBE's error is mostly that of NH₃ and two alkanes, which it binds too weakly or not at all. In rev-vdW-DF2, 7 differences between them of over 0.2 eV (0.61 on average) were 25% off, and 100% had the right sign. So rev-vdW-DF2 missed our pass mark (0.2 eV and 25%, with differences under 50% off and 85% right in sign). Trends between faces are barely tested. No measured case had a halogen, a precursor or a large ligand, or was on Mo or a compound.", "A random 75 early fragments were searched again, about three times as hard and from another seed. In rev-vdW-DF2 that found a state over 0.1 eV lower (3% of a mean formation energy) in 6 of them, by at most 0.8 eV. The larger ones among them had had about 50 to 65 starts on PET-MAD, where later ones have 112."], "first_starts_that_became_something_else_on_PET-MAD": {"[CH]1[CH][CH]2[CH2][CH]12*": 1, "[CH]1[CH2][CH]2[CH][CH]12*": 1}, "adsorption_energy_eV": {"reaction": "CpH(g) → CpH*", "rev-vdW-DF2": -1.32, "r²SCAN+rVV10": -1.53, "optB88-vdW": -1.31, "RPBE": -0.42, "range": "1.11 eV, 97% of their mean size (0.22 eV without RPBE)", "signs": "agree"}, "formation_energy_eV": {"reaction": "5 CH4(g) → CpH* + 7 H2(g)", "rev-vdW-DF2": 4.68, "r²SCAN+rVV10": 5.23, "optB88-vdW": 4.66, "RPBE": 6.08, "range": "1.42 eV, 28% of their mean size (0.57 eV without RPBE)", "signs": "agree"}, "desorption": {"about": "Whole, by detailed balance with an ideal gas, assuming that every collision sticks with no barrier, on 15 sites a nm². It may react sooner. The adsorbate's atoms vibrate harmonically on a rigid slab, with imaginary modes and those under 50 cm⁻¹ raised to that, which understates the entropy of what is loosely bound.", "°C": [200, 300, 400], "rev-vdW-DF2_zero_point_change_on_adsorbing_eV": 0.06, "free_energy_of_adsorption_at_10_Pa_eV": {"rev-vdW-DF2": [0.05, 0.32, 0.59], "r²SCAN+rVV10": [-0.17, 0.11, 0.38], "optB88-vdW": [0.05, 0.32, 0.59]}, "log10_rate_constant_per_s": {"rev-vdW-DF2": [4.5, 6.8, 8.3], "r²SCAN+rVV10": [2.2, 4.9, 6.7], "optB88-vdW": [4.5, 6.8, 8.4], "range": [2.3, 1.9, 1.7]}, "unbound_at_this_structure_or_too_weakly_bound_for_a_rate_in": ["RPBE"]}, "in_rev-vdW-DF2": {"bonded": "C to 1 Si (×2)", "bonds_to_the_slab_Å": {"C3–Si(s)": [1.97], "C5–Si(s)": [1.92]}, "own_bonds_Å": {"C1–C3": 1.5, "C3–C5": 1.56, "C5–C7": 1.56, "C1–C10": 1.34, "C7–C10": 1.5}, "bader_charge_e": -1.09, "bader_charges_e": {"C1": -0.04, "C3": -0.55, "C5": -0.62, "C7": 0.04, "C10": -0.04}, "work_function_eV": {"clean": 5.07, "with_it": 4.45}, "largest_move_of_a_slab_atom_Å": 0.28, "wavenumbers_cm-1": "64 77 148 174 248 341 462 602 696 719 771 871 897 921 928 977 1007 1026 1078 1101 1133 1186 1221 1266 1322 1425 1596 2887 2916 2926 2964 3084 3106", "poses_and_their_eV_above_it_on_the_structures_mesh": [["C to 1 Si (×2)", 0.0], ["C to 1 Si (×2)", 0.03], ["C to 1 Si (×4)", 0.08], ["C to 1 Mo (×2); C to 1 Si (×2)", 0.21]], "structure_Å": "C1 0.00 0.00 2.44; H2 0.49 -0.97 2.57; C3 0.68 1.16 1.79; H4 1.59 1.49 2.33; C5 -0.42 2.26 1.73; H6 -0.05 3.20 2.18; C7 -1.65 1.70 2.51; H8 -2.59 1.76 1.93; H9 -1.82 2.27 3.44; C10 -1.26 0.28 2.81; H11 -1.94 -0.43 3.27; Si(s) 1.32 0.71 -0.03; Si(s) -0.79 2.70 -0.09"}, "run_times": ["a search for a fragment's poses with the learned potential PET-MAD (71 atoms): 563 s on 16 vCPUs (Intel Xeon).", "relaxations with a learned potential, and not DFT (71 atoms): 22 s on one shared H100.", "rev-vdW-DF2 relaxation of a slab, 6 runs (60 to 71 atoms): 35 to 135 s each on 16 vCPUs (AMD EPYC, Intel Xeon).", "rev-vdW-DF2 single point on a slab, with a search for lower electronic states, 3 runs (60 to 71 atoms): 17 to 202 s each on 16 vCPUs (AMD EPYC, Intel Xeon).", "r²SCAN+rVV10 single point on a slab, with a search for lower electronic states, 2 runs (60 to 71 atoms): 61 to 104 s each on 16 vCPUs (AMD EPYC, Intel Xeon).", "optB88-vdW single point on a slab, with a search for lower electronic states, 2 runs (60 to 71 atoms): 68 to 101 s each on 16 vCPUs (Intel Xeon).", "RPBE single point on a slab, with a search for lower electronic states, 2 runs (60 to 71 atoms): 34 to 80 s each on 16 vCPUs (Intel Xeon).", "rev-vdW-DF2 force constants of an adsorbate by finite differences in the DFT code, 2 runs (71 atoms): 224 to 280 s each on 16 vCPUs (AMD EPYC)."]}